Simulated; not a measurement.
{"formula": "PtCu7Zn4", "space_group": "P-1", "property": "orbital make-up of the electronic states", "method": {"name": "r²SCAN, with Löwdin's projections of the states", "program": "our DFT code", "known_error": "In our tests on 61 crystals, our DFT code and VASP agreed within 0.05 eV on a centre and 1 point on a share nine times in ten, but another choice of orbitals often changes a share by 10 to 60% of itself, and typically moves a centre by 0.1 eV, or by 0.3 for an early metal's d and 0.7 for a metal's p."}, "notes": ["Our DFT code projects the states on free atoms' orbitals, made orthogonal by Löwdin's method, and our own script averages over energy, so counts and shares are approximate.", "A shell's centre is the mean energy of the middle 80% of its filled states, over all its element's atoms, and its marks are the means around their 10% and 90% points. Its count includes its share of the bonds, so a formally empty shell has one too.", "In our tests against measurement (in arXiv:1505.05245 and arXiv:2007.11150), r²SCAN put the d states of Zn and Cd 1.6 to 3.2 eV too high.", "Energies are from the Fermi level, and states are counted down to −12 eV, or −17 for Zn 3d. A shell may have gaps between its marks, so its centre is a mean and needn't be a level. Weight in a distant band can pull a mark far out, and the centre too.", "Densities of states are of both spins, and are converged to about 5%, except beside narrow peaks and in dips. Those at the Fermi level are averaged over about 0.1 eV, so beside a steep edge they take in its tail.", "These states are calculated without spin–orbit coupling, which would split Pt 5d."], "caution": "Some of these results are doubtful; see the notes after them.", "values": {"filled_shells": {"Pt 5d": {"electrons_per_atom": 9.3, "centre_eV": -3.52, "lower_mark_eV": -5.6, "upper_mark_eV": -1.3}, "Cu 3d": {"electrons_per_atom": 9.8, "centre_eV": -3.15, "lower_mark_eV": -4.6, "upper_mark_eV": -2.0}, "Zn 3d": {"electrons_per_atom": 10.0, "centre_eV": -7.8, "lower_mark_eV": -8.2, "upper_mark_eV": -7.1}}, "states_at_the_fermi_level_per_eV_per_atom": 0.3, "mean_states_per_eV_per_atom_in_ranges_from_the_fermi_level": {"−1.5 to 0 eV": 0.39, "−0.3 to 0 eV": 0.34, "0 to 0.3 eV": 0.29, "0 to 1.5 eV": 0.26}, "shares_at_the_fermi_level_percent": {"Cu 3d": 20, "Pt 5d": 9, "Zn 3d": 1, "the rest": 70}, "states_at_the_fermi_level_per_eV_per_atom_of_its_element": {"Pt 5d": 0.33, "Cu 3d": 0.1, "Zn 3d": 0.008}}, "structure": {"cell": {"a": 4.515, "b": 5.217, "c": 6.887, "alpha": 101.2, "beta": 109.27, "gamma": 89.85}, "sites": [["Pt", "1a", 0, 0, 0], ["Cu", "1c", 0, 0.5, 0], ["Cu", "2i", 0.1713, 0.9138, 0.6641], ["Cu", "2i", 0.3346, 0.3377, 0.3375], ["Cu", "2i", 0.4986, 0.254, 0.0016], ["Zn", "2i", 0.1724, 0.4217, 0.6726], ["Zn", "2i", 0.3294, 0.8358, 0.3319]], "relaxed_in": "r²SCAN", "starting_structure": "a calculated one from the Alexandria database"}, "ground_state": {"method": "r²SCAN", "program": "our DFT code", "energy_above_hull_meV_per_atom": 52, "magnetic_order": "none"}, "notes_on_the_results": {"notes": ["Within 1.5 eV of the Fermi level the density of states, per eV and atom and averaged over about 0.1 eV, is highest (0.57) at the lower end of that range. Within 1.5 eV of the Fermi level it is lowest (0.23) at the upper end of that range.", "The rest of the states lies in shells that aren't named, such as most elements' outer s, or in no orbital, as between the atoms. At the Fermi level it is so large that the named shells are a poor description. Most metals' empty p shells aren't projected on, so their neighbours' counts and shares take in part of that weight."]}, "run_times": {"this_property": ["Our DFT code, r²SCAN single point with density of states (12 atoms, 336 k-points, 2,288-point k-mesh for the density of states): 67 s on 16 vCPUs (AMD EPYC)."]}}